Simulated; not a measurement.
{"formula": "K2NaAlF6", "space_group": "Fm-3m", "property": "large polarons", "method": {"name": "r²SCAN, by Fröhlich's model and Feynman's solution of it, from the band masses, the Born charges and the vibrations at Γ", "program": "dft", "known_error": "In our tests on six simple semiconductors and halides, the electrons' coupling lay within 20% of the value that follows from measurements in five (listed by Devreese, arXiv:cond-mat/0004497) and was half of it in CuCl (whose measured phonon we took from memory), and holes, edges of d or f bands and compounds of Pb, Bi or Po weren't tested."}, "notes": ["Masses are in electron masses, at the polar phonons' energy from each band edge, and α is the Fröhlich coupling. The model leaves out short-range forces, which can trap a carrier whatever its α.", "The remaining notes are on the crystal's structure and ground state.", "The gap of a halide in r²SCAN is typically 25 to 35% too narrow, by our tests."], "caution": "Some of these results are doubtful; see the notes after them.", "structure": {"cell": {"a": 8.084}, "sites": [["K", "8c", 0.25, 0.25, 0.25], ["Na", "4a", 0, 0, 0], ["Al", "4b", 0.5, 0.5, 0.5], ["F", "24e", 0.2758, 0, 0]], "relaxed_in": "r²SCAN", "starting_structure": "a measured one from the Crystallography Open Database"}, "values": {"electron_frohlich_coupling": 4.68, "electron_polaron_binding_meV": 219, "electron_polaron_mass_m_e": 1.8, "hole_frohlich_coupling": 14.7, "hole_polaron_binding_meV": null, "hole_polaron_mass_m_e": null, "mean_longitudinal_polar_phonon_meV": 44}, "ground_state": {"method": "r²SCAN", "program": "dft", "energy_above_hull_meV_per_atom": 0, "magnetic_order": "none"}, "notes_on_the_results": {"notes": ["ε∞ is 1.95 and ε₀ is 6.09, and 1/ε∞ − 1/ε₀, as a mean over directions, is 0.350. The longitudinal polar modes that screen most lie between 21 and 83 meV. One mean stands for them only roughly.", "Electrons, at Γ: the conductivity mass is 0.54, and α uses ⟨√m⟩² = 0.54. Summed over the polar modes, α is 4.68, and with a mean phonon of 44 meV the length √(ħ/2mω) is 12.7 Å. The polaron is bound by 219 meV, and its mass is 1.8.", "Holes, at Γ: the conductivity mass is 5.0, and α uses ⟨√m⟩² = 5.3, over 3 bands. Summed over the polar modes, α is 14.74, and with a mean phonon of 44 meV the length √(ħ/2mω) is 4.0 Å. The polaron is bound by 1130 meV, and its mass is 5100. The bands' mixing, which is left out, would make the polaron heavier. By direction and band, the masses run from about 2.6 to 42 or more, so one mass stands for them only roughly. The polaron's binding and mass count as no value, since so strongly coupled a carrier may well trap itself and hop, which a large polaron's model doesn't describe."]}, "run_times": {"this_property": ["r²SCAN DFPT Γ-point phonons, permittivity and Born charges with their ground state (10 atoms, 4×4×4 k-mesh, further k-points of its own for the field's response): 23 s on 4 vCPUs (AMD EPYC).", "r²SCAN single point with band energies (10 atoms, 4×4×4 k-mesh, bands at 49 k-points): 8 s on 4 vCPUs (AMD EPYC).", "Together these used 2.1 vCPU-minutes."]}}